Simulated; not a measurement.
{"formula": "HoPdBi", "space_group": "F-43m", "property": "Seebeck coefficient against doping and temperature", "of": {"carriers": "electrons"}, "method": {"name": "Boltzmann equation at a constant relaxation time, on HSE06's bands without spin–orbit coupling, as our own script fitted them to its levels and r²SCAN's", "program": "Our DFT code and BoltzTraP2 26.3.1", "known_error": "In our tests on five undoped semimetals at 300 K, it had the wrong sign in two, and missed the measured coefficients by 8 to 79 μV/K, while it gave another, Fe₂VAl, a false gap of about 1 eV. In later tests with our DFT code on ScAs and WSi₂, whose bands overlap by over 1 eV, it had the right signs, and missed their small coefficients by up to 7 μV/K. In our tests on 16 doped crystals with gaps under 1 eV in r²SCAN, it missed 66 measured coefficients by 20 μV/K in the median, and nine in ten by under 70. Those tests were with spin–orbit coupling."}, "notes": ["BoltzTraP2 interpolated the bands from 152 k-points that symmetry leaves distinct, and misses further points near the edges by about 2 meV.", "In an intermetallic compound of a transition metal, HSE06 can make the gap far too wide.", "Each mass is that of one parabolic band with as many electrons and the same conductivity or Seebeck coefficient. Those are of the electrons alone, and count the undoped crystal's own among them.", "While one sign of carrier conducts, the coefficient depends on how the relaxation time changes with energy, and not on its length. The second set of values has scattering in proportion to the density of states, which in doped crystals missed measurements by more, nearly always falling short, and sometimes had the wrong sign.", "The highest power factor is sought among the dopings of 10¹⁷ to 10²¹ per cm³ that give the coefficient the carriers' own sign, and leave the Fermi level within 0.5 eV of the gap.", "Doping only moves the Fermi level in the static crystal's bands, which is crude at 10²¹ per cm³. Phonon drag and polarons are left out, and whether the crystal can be so doped or so heated isn't calculated.", "The remaining notes are on the crystal's structure and ground state.", "Ho is calculated as trivalent, with its 4f electrons held in the core, so their moment and levels are left out. Its PAW file is pslibrary's, regenerated with an added f projector that was set by agreement with VASP.", "The ground state's values with spin–orbit coupling are our DFT code's without it, plus the changes that VASP finds in r²SCAN, since our DFT code can't add it with our PAW files that hold 4f electrons in the core."], "caution": "Some of these results are doubtful; see the notes after them.", "values": {"net_doping_per_cm3": [1e+18, 1e+19, 1e+20, 1e+21], "seebeck_coefficient_microvolt_per_K": {"300 K": [-289, -262, -171, -47], "600 K": [12, -249, -245, -89], "900 K": [27, -39, -254, -122]}, "seebeck_coefficient_with_scattering_by_density_of_states_microvolt_per_K": {"300 K": [-95, 14, 92, -27], "600 K": [-104, -98, 18, -42], "900 K": [-5, -25, -32, -42]}, "conductivity_over_relaxation_time_1e18_per_ohm_m_s": {"300 K": [0.19, 1.1, 7.7, 68], "600 K": [0.88, 1.1, 7.4, 66], "900 K": [3.6, 3.5, 7.6, 65]}, "undoped_seebeck_coefficient_microvolt_per_K": {"300 K": -26, "600 K": 52, "900 K": 34}, "undoped_seebeck_coefficient_with_scattering_by_density_of_states_microvolt_per_K": {"300 K": -247, "600 K": -98, "900 K": -3}, "undoped_conductivity_over_relaxation_time_1e18_per_ohm_m_s": {"300 K": 0.042, "600 K": 0.91, "900 K": 3.6}, "undoped_carriers_of_each_sign_per_cm3": {"300 K": 1e+17, "600 K": 4e+18, "900 K": 1.8e+19}, "fermi_level_above_the_conduction_band_bottom_eV": {"300 K": [0.02, 0.09, 0.16, 0.34], "600 K": [-0.05, -0.01, 0.12, 0.33], "900 K": [-0.08, -0.06, 0.06, 0.31]}, "conductivity_mass_in_electron_masses": {"300 K": [0.15, 0.26, 0.37, 0.42], "600 K": [0.34, 0.35, 0.38, 0.42], "900 K": [0.39, 0.39, 0.4, 0.44]}, "seebeck_mass_in_electron_masses": {"300 K": [0.22, 0.75, 1.6, 1.6], "600 K": [1.2, 1.3, 1.5, 1.6], "900 K": [1.5, 1.5, 1.5, 1.5]}, "highest_power_factor_over_relaxation_time_1e10_W_per_m_K2_s": {"300 K": 24, "600 K": 59, "900 K": 99}, "doping_at_that_power_factor_per_cm3": {"300 K": 2e+20, "600 K": 4e+20, "900 K": 7e+20}, "seebeck_coefficient_at_that_power_factor_microvolt_per_K": {"300 K": -137, "600 K": -144, "900 K": -146}, "gap_of_these_bands_eV": 0.15}, "structure": {"cell": {"a": 6.65}, "sites": [["Ho", "4a", 0, 0, 0], ["Pd", "4c", 0.25, 0.25, 0.25], ["Bi", "4b", 0.5, 0.5, 0.5]], "relaxed_in": "r²SCAN", "starting_structure": "a calculated one from the Materials Project"}, "ground_state": {"method": "r²SCAN", "program": "our DFT code", "energy_above_hull_meV_per_atom": 0, "magnetic_order_without_4f_moments": "none"}, "notes_on_the_results": {"notes": ["The bands are r²SCAN's, corrected by a fit to HSE06's own levels at 58 k-points. Near the edges the fit misses a point that is left out of it by about 4 meV, on average.", "The bands have a gap of 0.15 eV, against next to no gap or overlap in r²SCAN. The 4f electrons of Ho are held in the core. That leaves out their moments, which would scatter the carriers, and their levels, which may lie in the gap and trap them.", "Within 0.3 eV of their bottom, the conduction bands have minima at Γ (one valley) and at X (3 valleys, 0.15 eV higher). Valleys with a barrier of under 15 meV between them count as one.", "These bands leave out spin–orbit coupling, which our DFT code can't give with the PAW files that we made to hold 4f in the core. It would change the coefficient wherever it splits or moves a band's edge. In VASP's r²SCAN, the bands have next to no gap or overlap with it, and a gap or overlap of under 0.05 eV without.", "If the real crystal has a gap, even HSE06 may leave it too narrow or closed, since the structure was relaxed without one, which can move the bonds that set it.", "The undoped crystal's own electrons and holes change the coefficient by 10 μV/K or more up to 10¹⁹ per cm³ at 600 K and up to 10²⁰ at 900 K, and the second set's often at heavier doping and lower temperature too. Those values, of which some even have their sign reversed, hang on the gap, and on giving electrons and holes the same relaxation time.", "The undoped values hang on the gap, and the coefficient above all on the assumption that electrons and holes have the same relaxation time. At 600 and 900 K the two sets disagree even in its sign, so the bands alone don't settle it.", "The remaining notes are on the crystal's structure and ground state.", "The ground state's bands, in r²SCAN, touch or overlap only slightly, and that functional can close a real gap."]}, "run_times": {"this_property": ["Our DFT code, r²SCAN single point with band energies, 8 runs (3 atoms, 9×9×9 k-mesh): from 5 s (bands at 10 k-points) to 12 s (bands at 45 k-points) on 4 vCPUs, summing to 60 s.", "Gaussian-process model of a hybrid's correction to the bands, 3 runs: 1 to 2 s each on 4 vCPUs (Intel Xeon), summing to 4 s.", "Our DFT code, HSE06 single point with band energies, 2 runs (3 atoms, 5×5×5 k-mesh, light settings): 76 s (bands at 20 k-points) and 95 s (bands at 28 k-points) on 16 vCPUs (AMD EPYC).", "BoltzTraP2, band interpolation and Boltzmann transport (3 atoms, 4 bands, 152 irreducible k-points): 11 s on 4 vCPUs (Intel Xeon).", "BoltzTraP2, band interpolation and search for valleys (3 atoms, 4 bands, 152 irreducible k-points): 15 s on 4 vCPUs (Intel Xeon).", "Together these used 52 vCPU-minutes."]}}